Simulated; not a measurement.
{"formula": "C6H14CuN2O5", "space_group": "C2/c", "property": "electric field gradients and quadrupole couplings", "method": {"name": "r²SCAN+rVV10", "program": "dft", "known_error": "In our tests on 74 crystals, none a known magnet or with a U, 83 quadrupole couplings lay typically 10% from the measured ones, but small ones can be far off, and in four salts with nearly degenerate d orbitals Fe's Mössbauer splittings were mostly 1.6 to 3 times too large."}, "notes": ["The gradients are for atoms at rest. Vzz is the tensor's principal value of largest size. A coupling is the size of eQVzz/h, for the isotope's tabulated quadrupole moment Q (Stone, IAEA, INDC(NDS)-0833, 2021). A site's number counts its element's sites in the structure's order.", "The gradients are those of the magnetic state, whose order, uneven filling of the orbitals or slight distortion can give a site a gradient or an asymmetry that the structure's symmetry forbids. Where it makes a site's atoms differ, the largest is given. An NQR line leaves out the hyperfine field of that order, which would split it.", "Our tests had no ²H, and no ¹⁴N in a molecule. Where water or a CH₃, NH₃ or NH₄ group turns, a measured coupling is an average, and can be far smaller.", "The remaining notes are on the crystal's structure and ground state.", "r²SCAN binds monovalent Cu in oxides too weakly against divalent Cu and the metal, by about 0.1 eV for each Cu atom in our test against measurement. So it makes Cu₂O unstable against CuO and Cu, though the real one is stable.", "Without a U, the gap in r²SCAN+rVV10 of a compound with moments on an open d shell can be several times too narrow.", "r²SCAN+rVV10 can choose the wrong magnetic order, or give one to a crystal that really has none."], "caution": "Some of these results are doubtful; see the notes after them.", "structure": {"cell": {"a": 11.906, "b": 9.45, "c": 8.599, "beta": 108.93}, "sites": [["N", "8f", 0.1485, 0.0908, 0.4935], ["H", "8f", 0.0685, 0.2119, 0.7702], ["H", "8f", 0.0697, 0.4502, 0.8869], ["H", "8f", 0.1179, 0.4053, 0.2932], ["H", "8f", 0.1154, 0.3917, 0.4983], ["H", "8f", 0.1348, 0.1358, 0.3807], ["H", "8f", 0.174, 0.1675, 0.5821], ["H", "8f", 0.2288, 0.0751, 0.9101], ["Cu", "4a", 0, 0, 0], ["C", "8f", 0.1329, 0.4626, 0.4087], ["C", "8f", 0.2155, 0.1305, 0.1398], ["C", "8f", 0.2412, 0.0194, 0.0261], ["O", "4e", 0, 0.851, 0.25], ["O", "8f", 0.1092, 0.1371, 0.1436], ["O", "8f", 0.2041, 0.2896, 0.7776]], "relaxed_in": "r²SCAN+rVV10", "starting_structure": "a measured one from the Crystallography Open Database"}, "values": {"sites": {"N": {"Vzz_1e21_V_per_m2": -5.77, "asymmetry": 0.55, "isotope": "14N", "quadrupole_coupling_size_MHz": 2.85, "highest_NQR_line_MHz": 2.53}, "H1": {"Vzz_1e21_V_per_m2": 3.53, "asymmetry": 0.12, "isotope": "2H", "quadrupole_coupling_size_MHz": 0.244, "highest_NQR_line_MHz": 0.19}, "H2": {"Vzz_1e21_V_per_m2": 2.83, "asymmetry": 0.03, "isotope": "2H", "quadrupole_coupling_size_MHz": 0.196, "highest_NQR_line_MHz": 0.148}, "H3": {"Vzz_1e21_V_per_m2": 2.73, "asymmetry": 0.04, "isotope": "2H", "quadrupole_coupling_size_MHz": 0.189, "highest_NQR_line_MHz": 0.143}, "H4": {"Vzz_1e21_V_per_m2": 2.79, "asymmetry": 0.01, "isotope": "2H", "quadrupole_coupling_size_MHz": 0.193, "highest_NQR_line_MHz": 0.145}, "H5": {"Vzz_1e21_V_per_m2": 3.15, "asymmetry": 0.11, "isotope": "2H", "quadrupole_coupling_size_MHz": 0.217, "highest_NQR_line_MHz": 0.169}, "H6": {"Vzz_1e21_V_per_m2": 3.08, "asymmetry": 0.11, "isotope": "2H", "quadrupole_coupling_size_MHz": 0.213, "highest_NQR_line_MHz": 0.165}, "H7": {"Vzz_1e21_V_per_m2": 2.6, "asymmetry": 0.04, "isotope": "2H", "quadrupole_coupling_size_MHz": 0.179, "highest_NQR_line_MHz": 0.136}, "Cu": {"Vzz_1e21_V_per_m2": -10.1, "asymmetry": 0.45, "Vzz_axis": "at 90° to its shortest bond (to O)", "isotope": "63Cu", "quadrupole_coupling_size_MHz": 53.6, "highest_NQR_line_MHz": 27.7}, "C1": {"Vzz_1e21_V_per_m2": 0.91, "asymmetry": 0.17}, "C2": {"Vzz_1e21_V_per_m2": 3.99, "asymmetry": 0.43}, "C3": {"Vzz_1e21_V_per_m2": 2.52, "asymmetry": 0.42}, "O1": {"Vzz_1e21_V_per_m2": -12.8, "asymmetry": 0.81, "isotope": "17O", "quadrupole_coupling_size_MHz": 7.93, "highest_NQR_line_MHz": 2.16}, "O2": {"Vzz_1e21_V_per_m2": 9.62, "asymmetry": 0.96, "isotope": "17O", "quadrupole_coupling_size_MHz": 5.95, "highest_NQR_line_MHz": 1.59}, "O3": {"Vzz_1e21_V_per_m2": -13.0, "asymmetry": 0.47, "isotope": "17O", "quadrupole_coupling_size_MHz": 8.07, "highest_NQR_line_MHz": 2.33}}}, "ground_state": {"method": "r²SCAN+rVV10", "program": "dft", "energy_above_hull_meV_per_atom": 103, "magnetic_order": "antiferromagnetic", "kind_of_order_is_decided_in_this_method": false}, "notes_on_the_results": {"notes": ["By Löwdin's projections, Cu's d orbitals hold 9.32 electrons, and dxy + dx²−y² − (dxz + dyz)/2 − dz² is −0.59, with z along the axis of Vzz. These counts move charge from anions to cations, so they compare only between sites with like neighbours, and to about 0.03 electron. A positive imbalance makes Vzz more positive, but uneven p orbitals, which aren't counted, often outweigh it.", "Where the asymmetry is near 1, Vzz's sign and axis say little.", "The remaining notes are on the crystal's structure and ground state.", "The magnetic order is undecided, since the lowest states are too close to rank with confidence.", "The gap depends on the order: in r²SCAN+rVV10 and on the same k-points, another state, with a net moment of 1.0 μB per formula unit, has a gap that is 0.08 eV narrower."]}, "run_times": {"this_property": ["r²SCAN+rVV10 single point with electric field gradients (56 atoms, 100 k-points, spin-polarised): 85 s on 16 vCPUs (AMD EPYC).", "r²SCAN+rVV10 single point (56 atoms, 100 k-points, spin-polarised): 1.7 min on 16 vCPUs (AMD EPYC).", "Together these used 50 vCPU-minutes."]}}